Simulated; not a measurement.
{"subject": "A step of wet etching: the Si–O bond of Si(OH)₃–OPO(OH)₂, attacked in water by HF₂⁻, with 3 further water molecules", "context": "The cluster is a free molecule that stands for one site of phosphosilicate glass, with no lattice to hold it. The etchant is met in buffered and dilute HF. Clusters and etchants are crossed systematically, so this needn't be a workable etch, and one step's rate isn't a film's etch rate.", "cluster_smiles": "O=P(O)(O)[O:2][Si:1](O)(O)O", "etchant_smiles": "[F-:3].F", "numbered_atoms": "1 is the centre, 2 leaves it, and 3 or an atom like it attacks. Protons on N, O, S and halogens are free to move, so the names are of the starting forms.", "total_charge": -1, "method": {"search": "A learned potential (OrbMol-v2), with a correction for the solvent that we fitted to DFT, searched at random for the complexes, intermediates and saddles, with protons passing directly or by way of the other molecules. It kept only paths on which the named etchant breaks the named bond, though a water may bind the centre too, and which leave the cluster's other bonds whole. So an attack by another of the molecules, on another bond or on a capping group may be faster. Most of that search ran on a quicker network that we taught to copy the potential, which then refined the lowest. All structures are closed shells, so no path by way of radicals, or of the solid's own electrons and holes, was searched.", "structures_and_vibrations": "B3LYP-D4 in PySCF, in a C-PCM continuum of water with SMD's radii (but at least 2 Å for metals), then converged the lowest candidates, followed each saddle downhill to both its ends by relaxations in short steps, and gave the vibrations, by differences of its forces. Its basis is def2-SVP on H to F, and def2-TZVP on heavier atoms without the main groups' f functions, with diffuse functions on N, chalcogens and halogens. Every structure, vibration and energy here is from DFT or beyond. ", "energies": "Final energies are single points by PySCF, in the def2-TZVPD basis with density fitting, in SMD's continuum of water at 25 °C, with SMD18's radii for Br and I and at least 2 Å for each metal. Elements past Kr have def2's scalar-relativistic core potentials, and there is no other relativity, no spin–orbit coupling and no counterpoise correction. The second continuum is C-PCM, with 1.2 times the van der Waals radii (1.32 Å for H, and at least 2.4 Å for metals) and no surface tensions. The values in a vacuum are on the same structures. There most ions with two or more negative charges don't bind their last electrons, which only the basis holds in. CCSD(T) is a composite estimate of its basis limit in a vacuum, with ωB97M-V's solvation energy added: Hartree–Fock in quadruple zeta, MP2's correlation extrapolated from triple and quadruple zeta (both by PySCF), and Psi4's DLPNO-CCSD(T) less its local MP2 in triple zeta, with its normal cut-offs, but for a tight one on pairs and looser ones on triples. The bases are jun-cc-pV(n+d)Z for H, B to F and Al to Cl, cc-pwCVnZ for the d block, and aug-cc-pwCVnZ less its highest diffuse shell for the heavier p block, with core potentials from Cu on. The d block's outer cores and the heavier p block's d shells are correlated, and other cores are frozen. On 14 small reactions of ours, the local approximation was 0.014 eV (0.6% of their mean size) from canonical CCSD(T) on average, and at most 0.04 eV (3%), and bound every complex a little too weakly.", "charges_and_bond_orders": "Charges, Wiberg's bond orders (both in intrinsic atomic orbitals) and frontier levels are ωB97M-V's in SMD. Atoms are numbered by their lines in that point's own structure, and angles are in degrees.", "free_energies": "A free energy adds to each method's energy the zero-point and thermal terms of a rigid rotor and harmonic oscillator, with Grimme's free-rotor entropy for soft modes, at 1 mol/L. Each state is the lowest arrangement that was found for it, with no symmetry number or entropy of conformers, so values are for one bond. Changes of conformer and of hydrogen bonds, the moves of protons away from an intermediate's centre or within the reactants' and products' complexes, and a metal's uptake of water are all taken to be fast.", "barriers_and_rates": "The barrier is the largest rise in free energy along the path, from the separate reactants, their complex, or any intermediate that is reached before that rise's top. B3LYP-D4, with estimated thermal terms, judges which minima off the path are so reached. But where such a minimum seemed deep enough to raise the barrier, and its way in lay within about 30 kJ/mol of that top, ωB97M-V at 25 °C settles it for all methods. Every method's barrier is along the path that is lowest by ωB97M-V, which needn't be its own lowest. Rates are Eyring's, with no tunnelling or recrossing. The continuum is that of pure water at 25 °C at every temperature, which is a rough stand-in for a hot or concentrated bath, and its own entropy is counted in the energy. Bringing molecules together costs a gas's entropy here, so a barrier from the separate reactants probably grows too fast with temperature, by roughly 15 kJ/mol in 100 K, and these rates give no reliable activation energy."}, "known_errors": "These calculations missed their check against measurements, in every method. On 31 measured rates of molecules in water, ωB97M-V's barriers are 13 kJ/mol (17%) off on average, which is over a hundredfold in rate. It orders 49 of 53 clearly different pairs of molecules' rates rightly, but its differences are about as far off as the measured ones are large. Against 19 etch rates of Si, Ge and their compounds, each taken as one site's barrier, it's 27 kJ/mol (30%) off, and orders only 16 of 21 clear pairs rightly, so it doesn't predict selectivities. Its 22 activation energies are 30 kJ/mol (51%) too low on average. No molecule tested an oxidation, fluoride's attack on Si, or any bond of Si or Ge but Si–O, and nothing tested HfO₂, ZrO₂, a low-k film or any III–V compound but AlN. For Si–O bonds, ωB97M-V's barriers are 13 kJ/mol (19%) too high on average for four methylsiloxanes with H₃O⁺ and OH⁻, but 30 (30%) too low against six etch rates of silica. In our own tests, three new searches in place of the one, with an earlier and less thorough way of following them up, moved 102 barriers by 4 kJ/mol (6%) on average, 13 of them by over 10, and by at most 26. Converging and vibrating the structures again in a triple-zeta basis on every atom moved 21 smaller cases' barriers by 1.2 kJ/mol (1.4%) on average, and by at most 4. The forces leave out the grid's response. Adding it, on a finer grid, moved 34 structures' free energies by 0.3 kJ/mol on average (0.4% of a typical barrier), and by at most 3.", "separate_reactants": {"about": "The zero of every level is the cluster alone at 1 mol/L, and the etchant together with its waters at 1 mol/L, each in the continuum. The etchant's waters are arranged as in a further search, for forms with fewer hydrogen bonds, whose softer vibrations lower the free energy. ", "cluster": {"centre": "Si6", "centre's_charge": 1.98, "centre's_neighbours": [{"atoms": "Si6–O5", "group": "O(P), which leaves", "length_ang": 1.662, "bond_order": 0.63, "charge": -0.98, "hydrogen_bonds_accepted": 0}, {"atoms": "Si6–O7", "group": "OH", "length_ang": 1.619, "bond_order": 0.78, "charge": -0.9, "hydrogen_bonds_accepted": 0, "angle_from_the_leaving_atom": 111}, {"atoms": "Si6–O8", "group": "OH", "length_ang": 1.632, "bond_order": 0.75, "charge": -0.9, "hydrogen_bonds_accepted": 1, "angle_from_the_leaving_atom": 101}, {"atoms": "Si6–O9", "group": "OH", "length_ang": 1.617, "bond_order": 0.79, "charge": -0.9, "hydrogen_bonds_accepted": 0, "angle_from_the_leaving_atom": 110}], "highest_filled_eV": -11.441, "lowest_empty_eV": 0.511}, "etchant_with_its_waters": {"molecules": "HF₂⁻ + 3 H₂O", "highest_filled_eV": -11.33, "imaginary_modes_counted_as_real_per_cm": ["52i"]}}, "mechanism": "associative: the centre takes a new group, and the bond breaks afterwards", "lowest_path_found": [{"point": "the reactants' complex", "molecules": "SiH₄PO₇⁻ + F⁻ + HF + H₃O⁺ + 2 H₂O", "free_energy_at_25_C_kJ_per_mol": {"PBE0-D3(BJ)": -30.9, "r²SCAN-D4": -37.6, "LC-ωPBE-D3(BJ)": -15.0, "CCSD(T)": -1.2, "ωB97M-V in C-PCM": -15.6}, "energy_without_thermal_terms_by_ωB97M-V_kJ_per_mol": -92.6, "centre": "Si6", "centre's_charge": 1.95, "centre's_neighbours": [{"atoms": "Si6–O5", "group": "O(P), which leaves", "length_ang": 1.648, "bond_order": 0.67, "charge": -0.99, "hydrogen_bonds_accepted": 0}, {"atoms": "Si6–O7", "group": "OH", "length_ang": 1.644, "bond_order": 0.72, "charge": -0.89, "hydrogen_bonds_accepted": 1, "angle_from_the_leaving_atom": 107}, {"atoms": "Si6–O8", "group": "OH", "length_ang": 1.614, "bond_order": 0.81, "charge": -0.95, "hydrogen_bonds_accepted": 0, "angle_from_the_leaving_atom": 110}, {"atoms": "Si6–O9", "group": "OH", "length_ang": 1.625, "bond_order": 0.78, "charge": -0.93, "hydrogen_bonds_accepted": 0, "angle_from_the_leaving_atom": 110}]}, {"point": "saddle 1", "what": "Between the two ends of its descents, Si6–F10 forms, H15 moves from F10 to O3 and H22 moves from F11 to O12.", "unstable_mode_per_cm": "193i", "that_mode_mostly_changes": ["Si6–F10"], "free_energy_at_25_C_kJ_per_mol": {"ωB97M-V": 13.1, "PBE0-D3(BJ)": 5.0, "r²SCAN-D4": -4.3, "LC-ωPBE-D3(BJ)": 15.8, "CCSD(T)": 24.8, "ωB97M-V in C-PCM": 3.9}, "energy_without_thermal_terms_by_ωB97M-V_kJ_per_mol": -70.4, "centre": "Si6", "centre's_charge": 1.93, "centre's_neighbours": [{"atoms": "Si6–O5", "group": "O(P), which leaves", "length_ang": 1.659, "bond_order": 0.64, "charge": -0.98, "hydrogen_bonds_accepted": 0}, {"atoms": "Si6–O7", "group": "OH", "length_ang": 1.67, "bond_order": 0.66, "charge": -0.89, "hydrogen_bonds_accepted": 1, "angle_from_the_leaving_atom": 95}, {"atoms": "Si6–O8", "group": "OH", "length_ang": 1.651, "bond_order": 0.72, "charge": -0.89, "hydrogen_bonds_accepted": 1, "angle_from_the_leaving_atom": 115}, {"atoms": "Si6–O9", "group": "OH", "length_ang": 1.638, "bond_order": 0.77, "charge": -0.91, "hydrogen_bonds_accepted": 0, "angle_from_the_leaving_atom": 117}, {"atoms": "Si6–F10", "group": "F", "length_ang": 2.23, "bond_order": 0.21, "charge": -0.67, "hydrogen_bonds_accepted": 1, "angle_from_the_leaving_atom": 84}], "other_changing_bonds": [{"atoms": "O3–H15", "length_ang": 1.045, "bond_order": 0.61}, {"atoms": "F10–H15", "length_ang": 1.394, "bond_order": 0.21}, {"atoms": "F11–H22", "length_ang": 1.075, "bond_order": 0.47}, {"atoms": "O12–H22", "length_ang": 1.292, "bond_order": 0.35}]}, {"point": "intermediate 1", "what": "an adduct", "molecules": "SiH₅PO₇F⁻ + HF + 3 H₂O", "free_energy_at_25_C_kJ_per_mol": {"ωB97M-V": -26.2, "PBE0-D3(BJ)": -29.9, "r²SCAN-D4": -38.2, "LC-ωPBE-D3(BJ)": -21.3, "CCSD(T)": -22.1, "ωB97M-V in C-PCM": -35.1}, "energy_without_thermal_terms_by_ωB97M-V_kJ_per_mol": -115.2, "centre": "Si6", "centre's_charge": 1.92, "centre's_neighbours": [{"atoms": "Si6–O5", "group": "O(P), which leaves", "length_ang": 1.783, "bond_order": 0.48, "charge": -0.98, "hydrogen_bonds_accepted": 0}, {"atoms": "Si6–O7", "group": "OH", "length_ang": 1.669, "bond_order": 0.71, "charge": -0.92, "hydrogen_bonds_accepted": 0, "angle_from_the_leaving_atom": 91}, {"atoms": "Si6–O8", "group": "OH", "length_ang": 1.684, "bond_order": 0.67, "charge": -0.88, "hydrogen_bonds_accepted": 1, "angle_from_the_leaving_atom": 89}, {"atoms": "Si6–O9", "group": "OH", "length_ang": 1.679, "bond_order": 0.68, "charge": -0.88, "hydrogen_bonds_accepted": 1, "angle_from_the_leaving_atom": 88}, {"atoms": "Si6–F10", "group": "F", "length_ang": 1.733, "bond_order": 0.49, "charge": -0.66, "hydrogen_bonds_accepted": 0, "angle_from_the_leaving_atom": 178}], "imaginary_modes_counted_as_real_per_cm": ["15i"]}, {"point": "saddle 2", "what": "Between the two ends of its descents, Si6–O5 breaks.", "unstable_mode_per_cm": "128i", "that_mode_mostly_changes": ["O5–Si6"], "free_energy_at_25_C_kJ_per_mol": {"ωB97M-V": -0.6, "PBE0-D3(BJ)": -9.0, "r²SCAN-D4": -20.6, "LC-ωPBE-D3(BJ)": 3.6, "CCSD(T)": 9.1, "ωB97M-V in C-PCM": 2.1}, "energy_without_thermal_terms_by_ωB97M-V_kJ_per_mol": -92.5, "centre": "Si6", "centre's_charge": 1.94, "centre's_neighbours": [{"atoms": "Si6–O5", "group": "O(P), which leaves", "length_ang": 2.19, "bond_order": 0.25, "charge": -0.99, "hydrogen_bonds_accepted": 1}, {"atoms": "Si6–O7", "group": "OH", "length_ang": 1.666, "bond_order": 0.68, "charge": -0.88, "hydrogen_bonds_accepted": 1, "angle_from_the_leaving_atom": 83}, {"atoms": "Si6–O8", "group": "OH", "length_ang": 1.628, "bond_order": 0.78, "charge": -0.94, "hydrogen_bonds_accepted": 0, "angle_from_the_leaving_atom": 87}, {"atoms": "Si6–O9", "group": "OH", "length_ang": 1.648, "bond_order": 0.74, "charge": -0.92, "hydrogen_bonds_accepted": 0, "angle_from_the_leaving_atom": 82}, {"atoms": "Si6–F11", "group": "F", "length_ang": 1.658, "bond_order": 0.54, "charge": -0.63, "hydrogen_bonds_accepted": 0, "angle_from_the_leaving_atom": 176}]}, {"point": "the products' complex", "molecules": "H₂PO₄⁻ + SiH₃O₃F + F⁻ + H₃O⁺ + 2 H₂O", "free_energy_at_25_C_kJ_per_mol": {"ωB97M-V": -22.0, "PBE0-D3(BJ)": -36.9, "r²SCAN-D4": -47.0, "LC-ωPBE-D3(BJ)": -18.0, "CCSD(T)": -16.3, "ωB97M-V in C-PCM": -25.6}, "energy_without_thermal_terms_by_ωB97M-V_kJ_per_mol": -119.2, "centre": "Si6", "centre's_charge": 1.99, "centre's_neighbours": [{"atoms": "Si6–O5", "group": "O(P), which leaves", "length_ang": 4.884, "bond_order": 0, "charge": -1.05, "hydrogen_bonds_accepted": 1}, {"atoms": "Si6–O7", "group": "OH", "length_ang": 1.63, "bond_order": 0.75, "charge": -0.92, "hydrogen_bonds_accepted": 1}, {"atoms": "Si6–O8", "group": "OH", "length_ang": 1.624, "bond_order": 0.77, "charge": -0.92, "hydrogen_bonds_accepted": 1}, {"atoms": "Si6–O9", "group": "OH", "length_ang": 1.617, "bond_order": 0.79, "charge": -0.94, "hydrogen_bonds_accepted": 0}, {"atoms": "Si6–F10", "group": "F", "length_ang": 1.61, "bond_order": 0.62, "charge": -0.59, "hydrogen_bonds_accepted": 0}]}], "barrier": {"at_25_C_kJ_per_mol": {"ωB97M-V": 25.6, "PBE0-D3(BJ)": 35.9, "r²SCAN-D4": 33.3, "LC-ωPBE-D3(BJ)": 30.8, "CCSD(T)": 31.2, "ωB97M-V in C-PCM": 37.1}, "range_over_the_methods_kJ_per_mol": 11.5, "that_range_as_percent_of_ωB97M-V's_barrier": 45, "by_ωB97M-V_it_runs": "from intermediate 1 to saddle 2", "its_parts_by_ωB97M-V_kJ_per_mol": {"energy_in_a_vacuum": 41.9, "the_continuum": -19.1, "zero_point_energy": 1.0, "thermal_enthalpy": -3.2, "minus_T_times_entropy": 5.0}, "the_same_rise_by_the_structures'_B3LYP-D4_kJ_per_mol": 17.8}, "rates": [{"celsius": 25, "barrier_by_ωB97M-V_kJ_per_mol": 25.6, "log10_of_the_rate_per_second_with_1_mol_per_L_of_etchant": {"ωB97M-V": 8.3, "PBE0-D3(BJ)": 6.5, "r²SCAN-D4": 7.0, "LC-ωPBE-D3(BJ)": 7.4, "CCSD(T)": 7.3, "ωB97M-V in C-PCM": 6.3}}, {"celsius": 80, "barrier_by_ωB97M-V_kJ_per_mol": 27.2, "log10_of_the_rate_per_second_with_1_mol_per_L_of_etchant": {"ωB97M-V": 8.8, "PBE0-D3(BJ)": 7.5, "r²SCAN-D4": 7.9, "LC-ωPBE-D3(BJ)": 8.3, "CCSD(T)": 7.1, "ωB97M-V in C-PCM": 7.3}}], "net_reaction": {"about": "That bond's reaction with the neutral reagent, between separate molecules in the continuum with no explicit water, each at 1 mol/L but for water, which is pure. Against eight measured equilibria, ωB97M-V's net reactions are 28 kJ/mol (109%) too favourable for the four in which HF replaces a borate's OH, and 6 (47%) off on average for the rest. Against the NBS tables (Wagman et al., J. Phys. Chem. Ref. Data 11, Suppl. 2, 1982), ωB97M-V in SMD hydrates a lone HF 14 kJ/mol (43%) too weakly, and a water 4 kJ/mol (16%) too strongly, which by itself makes the side with HF too high.", "smiles": "F + O=P(O)(O)O[Si](O)(O)O >> O=P(O)(O)O + O[Si](O)(O)F", "free_energy_at_25_C_kJ_per_mol": {"ωB97M-V": -41.6, "PBE0-D3(BJ)": -39.8, "r²SCAN-D4": -44.6, "LC-ωPBE-D3(BJ)": -38.6, "CCSD(T)": -40.9, "ωB97M-V in C-PCM": -37.4}, "energy_without_thermal_terms_by_ωB97M-V_kJ_per_mol": -28.7}, "starts_in_the_search": 9545, "series": ["Si(OH)₃ bound to a glass's dopant through O, in which what changes is the group that leaves", "Si(OH)₃–OPO(OH)₂ with each etchant"], "structures_ang": {"the separate cluster": ["O -0.582 2.115 -0.240", "P 0.172 1.199 -1.285", "O 1.062 1.993 -2.139", "O -0.923 0.339 -2.044", "O 0.894 0.078 -0.455", "Si 0.481 -0.945 0.788", "O 0.092 -2.417 0.239", "O -0.746 -0.121 1.479", "O 1.769 -1.212 1.728", "H -0.997 1.615 0.496", "H -1.496 0.835 -2.657", "H -0.673 -2.530 -0.346", "H -1.244 -0.471 2.234", "H 2.190 -0.479 2.203"], "the reactants' complex": ["O 2.158 0.787 0.938", "P 1.921 0.065 -0.359", "O 3.024 -0.893 -0.769", "O 1.676 1.045 -1.566", "O 0.566 -0.754 -0.195", "Si -0.745 -1.392 -0.963", "O -1.662 -2.126 0.188", "O -1.663 -0.218 -1.581", "O -0.253 -2.482 -2.063", "F -0.563 2.081 -1.639", "F 2.425 -2.684 -2.205", "O 0.073 1.373 2.270", "O -1.235 2.896 0.712", "O -1.377 -0.749 2.633", "H 2.722 -1.884 -1.573", "H 0.772 1.542 -1.580", "H -1.482 -3.057 0.394", "H -1.284 0.711 -1.649", "H 0.716 -2.632 -2.177", "H -0.492 0.533 2.397", "H -0.460 2.014 1.654", "H 0.932 1.118 1.755", "H -0.974 2.639 -0.219", "H -0.991 3.829 0.810", "H -1.552 -1.247 1.804", "H -2.252 -0.516 2.982"], "saddle 1": ["O 1.368 -0.390 2.602", "P 0.078 0.019 1.991", "O -1.155 -0.358 2.877", "O 0.058 1.559 1.718", "O -0.163 -0.684 0.606", "Si -1.271 -1.174 -0.527", "O -0.182 -1.205 -1.793", "O -2.305 0.004 -1.048", "O -1.736 -2.744 -0.492", "F -2.702 -1.118 1.182", "F 1.361 2.483 -1.856", "O 2.094 0.240 -1.664", "O -0.941 2.437 -0.457", "O 3.343 -0.160 0.687", "H -1.935 -0.689 2.264", "H -0.385 1.911 0.853", "H -0.503 -1.469 -2.667", "H -3.072 0.107 -0.461", "H -2.399 -2.923 0.194", "H 3.865 -0.976 0.676", "H 1.284 -0.332 -1.707", "H 1.707 1.470 -1.756", "H -1.476 1.702 -0.823", "H -0.149 2.501 -1.040", "H 2.691 -0.279 1.420", "H 2.529 0.068 -0.781"], "intermediate 1": ["O -1.414 2.007 1.173", "P -0.320 1.542 0.151", "O -0.749 1.986 -1.222", "O 0.999 2.258 0.620", "O -0.056 0.040 0.294", "Si -0.849 -1.550 0.148", "O -2.147 -0.850 -0.632", "O -0.847 -1.658 1.829", "O 0.501 -2.071 -0.705", "F -1.561 -3.125 0.027", "F 0.060 1.157 -3.322", "O 2.075 -0.437 -2.242", "O -1.360 0.551 3.307", "O 3.121 1.385 -0.560", "H -0.282 1.504 -2.421", "H -1.192 -0.315 2.850", "H -2.840 -1.482 -0.874", "H -1.232 -2.482 2.162", "H 0.452 -2.996 -0.987", "H 1.421 0.094 -2.738", "H 3.707 0.923 0.060", "H 1.524 -1.038 -1.685", "H -2.232 0.461 3.721", "H -1.416 1.496 2.057", "H 1.855 1.923 0.169", "H 2.782 0.679 -1.181"], "saddle 2": ["O 1.561 1.820 1.416", "P 1.206 1.363 0.036", "O 0.077 2.283 -0.571", "O 2.482 1.541 -0.901", "O 0.752 -0.101 -0.092", "Si 0.795 -1.587 -1.699", "O 1.999 -0.612 -2.308", "O -0.751 -1.175 -2.001", "O 1.173 -2.595 -0.451", "F -1.899 1.073 -1.374", "F 0.894 -2.775 -2.852", "O -0.987 -0.717 1.734", "O -0.089 1.026 3.380", "O -3.117 0.172 0.695", "H -0.762 1.785 -0.926", "H 2.476 0.823 -1.594", "H 2.399 -0.905 -3.141", "H -1.137 -0.313 -1.693", "H 1.278 -2.155 0.405", "H -2.722 0.542 -0.150", "H -0.698 -0.070 2.481", "H -1.901 -0.387 1.358", "H 0.429 0.656 4.111", "H 0.577 1.381 2.728", "H -3.725 -0.532 0.420", "H -0.311 -0.544 0.992"], "the products' complex": ["O 1.678 -0.705 -1.446", "P 0.527 -1.084 -2.348", "O 1.033 -1.922 -3.612", "O -0.406 -2.146 -1.605", "O -0.286 0.051 -2.911", "Si 0.450 -1.090 1.780", "O -0.902 -1.236 0.882", "O 0.722 0.444 2.240", "O 1.732 -1.704 1.010", "F 0.277 -2.010 3.091", "F -2.316 0.818 0.461", "O -0.884 1.866 -1.221", "O -1.392 1.977 2.635", "O 1.493 1.764 -0.213", "H 1.633 -2.655 -3.390", "H -0.659 -1.866 -0.682", "H -1.506 -0.435 0.733", "H -0.055 1.030 2.489", "H 1.826 -1.400 0.063", "H 1.695 0.930 -0.703", "H -0.714 1.153 -1.946", "H -1.526 1.436 -0.516", "H -1.881 1.613 1.854", "H -1.934 1.756 3.408", "H 0.030 1.944 -0.766", "H 1.365 1.469 0.712"]}, "run_times": ["search by a learned potential (OrbMol-v2) plus a model of solvation (26 atoms): 727 s on 32 vCPUs (AMD EPYC).", "convergence of saddles, with the descents to their ends, by B3LYP-D4 in C-PCM water, in PySCF, 2 runs (26 atoms): 710 to 817 s each on 8 vCPUs (AMD EPYC).", "relaxation of the lowest candidates by B3LYP-D4 in C-PCM water, in PySCF, 4 runs (14 to 26 atoms): 173 to 573 s each on 8 vCPUs (AMD EPYC, Intel Xeon).", "vibrations by B3LYP-D4 in C-PCM water, in PySCF, 5 runs (26 atoms): 555 to 731 s each on 32 vCPUs (AMD EPYC, Intel Xeon).", "search by a learned potential (OrbMol-v2) plus a model of solvation, 2 runs (12 to 14 atoms): 189 to 333 s each on 16 vCPUs (AMD EPYC).", "vibrations by B3LYP-D4 in C-PCM water, in PySCF (14 atoms): 196 s on 16 vCPUs (AMD EPYC).", "relaxation of the lowest candidates by B3LYP-D4 in C-PCM water, in PySCF, 4 runs (2 to 12 atoms): 12 to 105 s each on 4 vCPUs (AMD EPYC).", "vibrations by B3LYP-D4 in C-PCM water, in PySCF, 4 runs (2 to 12 atoms): 7 to 189 s each on 4 vCPUs (AMD EPYC).", "search by a learned potential (OrbMol-v2) plus a model of solvation, 3 runs (2 to 8 atoms): 11 to 161 s each on 4 vCPUs (AMD EPYC).", "def2-TZVPD single points in PySCF, in four functionals in SMD water, and in ωB97M-V also in C-PCM and a vacuum, 5 runs (26 atoms): 575 to 812 s each on 8 vCPUs (AMD EPYC).", "def2-TZVPD single points in PySCF, in four functionals in SMD water, and in ωB97M-V also in C-PCM and a vacuum, 5 runs (2 to 14 atoms): 11 to 249 s each on 4 vCPUs (AMD EPYC, Intel Xeon)."]}